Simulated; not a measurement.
{"formula": "Ba5Al2Sn5", "space_group": "C2/m", "property": "Bader charges", "method": {"name": "r²SCAN, with Bader's analysis of the density", "program": "our DFT code", "known_error": "In our tests on over 100 crystals, our DFT code's and VASP's mean charges of an element differed by 0.01 e in the median, and by about 0.3 e at most, in perchlorates, where our DFT code's match a calculation with all the electrons."}, "notes": ["Sites are numbered by element in the order of the structure's list, and are given only where an element's atoms differ by 0.05 e or more.", "A Bader charge is not an oxidation state: in a salt it's usually smaller, and in an alloy it also counts how the atoms share the space.", "Our own script averages the atoms' charges, and gives any maximum of the density on a bond between two like atoms of a non-metal or metalloid to those atoms.", "Electrons between the atoms, as in an electride, count as an atom's unless the density has a maximum there.", "The values leave out spin–orbit coupling."], "structure": {"cell": {"a": 18.255, "b": 4.438, "c": 13.302, "beta": 124.9}, "sites": [["Ba", "2a", 0, 0, 0], ["Ba", "4i", 0.3134, 0, 0.4146], ["Ba", "4i", 0.382, 0, 0.1919], ["Al", "4i", 0.3797, 0, 0.7426], ["Sn", "2c", 0, 0, 0.5], ["Sn", "4i", 0.0759, 0, 0.3252], ["Sn", "4i", 0.3051, 0, 0.8684]], "relaxed_in": "r²SCAN", "starting_structure": "a calculated one from the Alexandria database"}, "values": {"mean_charges_e": {"Ba": 1.22, "Al": 0.69, "Sn": -1.5}, "charges_of_unlike_sites_e": {"Ba1": 1.22, "Ba2": 1.2, "Ba3": 1.25, "Sn1": -0.97, "Sn2": -1.69, "Sn3": -1.57}, "mean_basin_volumes_Å3": {"Ba": 31.2, "Al": 20.2, "Sn": 49.1}}, "ground_state": {"method": "r²SCAN", "program": "our DFT code", "energy_above_hull_meV_per_atom": 102, "magnetic_order": "none"}, "run_times": {"this_property": ["Our DFT code, r²SCAN single point with Bader charges (12 atoms, 216 k-points): 19 s on 16 vCPUs (Intel Xeon)."]}}